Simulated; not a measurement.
{"formula": "Ag2CdGeSe4", "space_group": "I-42m", "property": "band gap", "method": {"name": "HSE06, without phonons or spin–orbit coupling, but for the values that name the coupling", "program": "dft", "known_error": "In our tests on 80 compounds of Cu or Ag, HSE06 missed the measured gap by 0.35 eV on average, and was usually too narrow."}, "notes": ["The change that spin–orbit coupling makes to the gap is from HSE06 made self-consistent with it."], "values": {"band_gap_eV": 0.87, "gap_type": "direct", "valence_top_at": "Γ", "conduction_bottom_at": "Γ", "least_direct_gap_eV": 0.87, "band_gap_with_spin_orbit_eV": 0.78, "least_direct_gap_with_spin_orbit_eV": 0.78}, "structure": {"cell": {"a": 5.858, "c": 12.118}, "sites": [["Ag", "4d", 0, 0.5, 0.25], ["Cd", "2a", 0, 0, 0], ["Ge", "2b", 0, 0, 0.5], ["Se", "8i", 0.2286, 0.2286, 0.3811]], "relaxed_in": "r²SCAN+rVV10", "starting_structure": "a calculated one, made by putting other elements into a structure from the Materials Project or the Crystallography Open Database and relaxing it with the learned potential PET-OMat"}, "ground_state": {"method": "r²SCAN+rVV10", "program": "dft", "energy_above_hull_meV_per_atom": 21, "band_gap_eV": 0.28, "magnetic_order": "none"}, "run_times": {"this_property": ["HSE06 single point with band energies, 2 runs (8 atoms, 75 k-points): 34 s (bands at 2 k-points) and 59 s (bands at 3 k-points) on 16 vCPUs (AMD EPYC).", "HSE06 single point (8 atoms, 75 k-points): 41 s on 16 vCPUs (AMD EPYC).", "r²SCAN+SOC single point with band energies (8 atoms, 75 k-points, with a search for the band edges): 1.7 min on 16 vCPUs (AMD EPYC).", "HSE06+SOC single point (8 atoms, 75 k-points): 3.8 min on 16 vCPUs (AMD EPYC).", "HSE06+SOC single point with band energies (8 atoms, 75 k-points, bands at 3 k-points): 3.9 min on 32 vCPUs (AMD EPYC).", "r²SCAN single point, 2 runs (8 atoms): 5 s (75 k-points) and 15 s (200 k-points) on 4 vCPUs (Intel Xeon).", "r²SCAN single point with band energies, 2 runs (8 atoms, 147 k-points): 10 s (bands at 3 k-points) and 23 s (bands at 70 k-points) on 4 vCPUs.", "Together these used 4.2 vCPU-hours."]}}